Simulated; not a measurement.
{"formula": "Cs2AgTaS4", "space_group": "Fddd", "property": "Seebeck coefficient against doping and temperature", "of": {"carriers": "electrons"}, "method": {"name": "Boltzmann equation at a constant relaxation time, on r²SCAN's bands with spin–orbit coupling and without rVV10", "program": "The DFT code and BoltzTraP2 26.3.1", "known_error": "In our only tests with gaps over 1 eV in r²SCAN, on three oxides and TiCoSb, whose gaps reach 2.2 eV, it fell short of all 14 measured coefficients, typically by a third. Our checks add no k-points between the lines that a note describes, so a value can occasionally be off by several times what they show, above all where many bands cross near an edge, as in a supercell."}, "notes": ["Each mass is that of one parabolic band with as many electrons and the same conductivity or Seebeck coefficient.", "The values without an axis are for grains of all orientations side by side.", "While one sign of carrier conducts, the coefficient depends on how the relaxation time changes with energy, and not on its length. The second set of values has scattering in proportion to the density of states, which in doped crystals missed measurements by more, nearly always falling short, and sometimes had the wrong sign.", "The highest power factor is sought among the dopings of 10¹⁷ to 10²¹ per cm³ that give the coefficient the carriers' own sign, and leave the Fermi level within 0.5 eV of the gap.", "Doping only moves the Fermi level in the static crystal's bands, which is crude at 10²¹ per cm³. Phonon drag and polarons are left out, and whether the crystal can be so doped or so heated isn't calculated.", "The remaining notes are on the crystal's structure and ground state.", "r²SCAN+rVV10 puts Cu's and Ag's filled d levels too high, so such a compound's gap is typically 0.6 to 1.1 eV too narrow, and can close."], "values": {"net_doping_per_cm3": [1e+18, 1e+19, 1e+20, 1e+21], "seebeck_coefficient_microvolt_per_K": {"300 K": [-649, -451, -259, -95], "600 K": [-734, -536, -338, -147], "900 K": [-775, -576, -378, -183]}, "seebeck_coefficient_with_scattering_by_density_of_states_microvolt_per_K": {"300 K": [-572, -375, -185, -39], "600 K": [-676, -478, -281, -98], "900 K": [-734, -535, -338, -149]}, "seebeck_coefficient_by_axis_microvolt_per_K": {"a": {"300 K": [-660, -462, -269, -94], "600 K": [-735, -536, -339, -144], "900 K": [-771, -573, -374, -177]}, "b": {"300 K": [-641, -444, -259, -125], "600 K": [-756, -558, -361, -175], "900 K": [-804, -606, -408, -215]}, "c": {"300 K": [-613, -415, -221, -60], "600 K": [-703, -505, -308, -122], "900 K": [-750, -552, -354, -160]}}, "conductivity_over_relaxation_time_1e18_per_ohm_m_s": {"300 K": [0.0099, 0.098, 0.93, 6.6], "600 K": [0.0057, 0.057, 0.55, 4.5], "900 K": [0.0039, 0.039, 0.38, 3.3]}, "conductivity_over_relaxation_time_by_axis_1e18_per_ohm_m_s": {"a": {"300 K": [0.02, 0.2, 1.9, 14], "600 K": [0.012, 0.12, 1.2, 9.5], "900 K": [0.0081, 0.081, 0.79, 6.8]}, "b": {"300 K": [0.0046, 0.045, 0.41, 3.1], "600 K": [0.0028, 0.028, 0.28, 2.4], "900 K": [0.0022, 0.022, 0.22, 2.0]}, "c": {"300 K": [0.0054, 0.053, 0.48, 2.3], "600 K": [0.0023, 0.023, 0.22, 1.6], "900 K": [0.0014, 0.014, 0.14, 1.1]}}, "fermi_level_above_the_conduction_band_bottom_eV": {"300 K": [-0.13, -0.07, -0.01, 0.07], "600 K": [-0.34, -0.22, -0.1, 0.04], "900 K": [-0.56, -0.38, -0.21, -0.01]}, "conductivity_mass_in_electron_masses": {"300 K": [2.9, 2.9, 3.0, 4.3], "600 K": [5.0, 5.0, 5.1, 6.3], "900 K": [7.2, 7.3, 7.4, 8.5]}, "seebeck_mass_in_electron_masses": {"300 K": [3.3, 3.3, 3.4, 3.4], "600 K": [3.2, 3.2, 3.2, 3.0], "900 K": [2.9, 2.9, 2.9, 2.7]}, "highest_power_factor_over_relaxation_time_1e10_W_per_m_K2_s": {"300 K": 7.8, "600 K": 10, "900 K": 11}, "doping_at_that_power_factor_per_cm3": {"300 K": 3e+20, "600 K": 6e+20, "900 K": 9e+20}, "seebeck_coefficient_at_that_power_factor_microvolt_per_K": {"300 K": -166, "600 K": -191, "900 K": -192}, "gap_of_these_bands_eV": 2.83}, "structure": {"origin_choice": 2, "cell": {"a": 5.954, "b": 14.031, "c": 24.372}, "sites": [["Cs", "16g", 0.125, 0.125, 0.4452], ["Ag", "8a", 0.125, 0.125, 0.125], ["Ta", "8b", 0.125, 0.125, 0.625], ["S", "32h", 0.0907, 0.2789, 0.9297]], "relaxed_in": "r²SCAN+rVV10", "starting_structure": "a measured one from the Crystallography Open Database"}, "ground_state": {"method": "r²SCAN+rVV10", "program": "dft", "energy_above_hull_meV_per_atom": 0, "magnetic_order": "none"}, "notes_on_the_results": {"notes": ["The bands have a gap of 2.83 eV, against a gap of 2.87 eV without spin–orbit coupling.", "The sums count the calculated bands' states within 1.2 eV of the band edges, with BoltzTraP2's limit on the Fermi function's argument (fd._FD_XMAX) set to 60. For the second set, our script finds the mean squared velocity at each energy in bins of 0.005 meV, on up to eight randomly shifted k-meshes.", "BoltzTraP2 interpolated the bands from 509 k-points that symmetry leaves distinct, and misses further points near the edges by about 1 meV. The crystal's lattice planes lie up to 12.2 Å apart, so each k-point near a band edge was put on a line of 16 across the zone, at right angles to those planes. As a check, the sums were repeated with lines of half as many, and with a Fourier series that is smoother from one line to the next, each time with other random shifts. That changes the given tables of Seebeck coefficients and conductivities by 2% or less, with a coefficient's size taken as at least 86 μV/K and at most 500."]}, "run_times": {"this_property": ["r²SCAN single point, 2 runs (16 atoms): 13 s (20 k-points) and 31 s (80 k-points) on 4 vCPUs (AMD EPYC).", "r²SCAN single point with band energies, 3 runs (16 atoms, 20 k-points): from 12 s (bands at 45 k-points) to 12 s (bands at 52 k-points) on 16 vCPUs (AMD EPYC), summing to 36 s.", "r²SCAN+SOC single point with band energies, 3 runs (16 atoms, 20 k-points): from 28 s (bands at 23 k-points) to 95 s (bands at 112 k-points) on 16 vCPUs (AMD EPYC), summing to 2.6 min.", "r²SCAN+SOC single point with band energies, 2 runs (16 atoms, 20 k-points, bands at 193 k-points): 5.8 to 8.1 min each on 16 vCPUs (Intel Xeon).", "BoltzTraP2, band interpolation and Boltzmann transport, 3 runs (16 atoms, 17 bands): from 13 s (277 irreducible k-points) to 20 s (509 irreducible k-points) on 4 vCPUs (AMD EPYC), summing to 53 s.", "Together these used 4.7 vCPU-hours."]}}